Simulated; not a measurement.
{"formula": "GaAl3P4", "space_group": "P-43m", "property": "a dopant's or impurity's charge states, levels and formation energy", "of": {"defect": "Ni on Al's site"}, "series": ["Guests on Al's site in GaAl3P4 (P-43m)", "Ni on Al's site in different crystals"], "results": {"r²SCAN": {"method": {"name": "r²SCAN supercell at one k-point, searched from several starting structures in PBEsol, corrected for its size, and set against HSE06's band edges", "program": "VASP 6.6.1 for the supercells and the alignment of the band edges, and our DFT code for the host's permittivities, gap in HSE06 and competing phases, with our own scripts for the search, the relaxations and the size correction", "known_error": "As it's run here, against 45 measured levels of 3d metals on a site (19 in Si or Ge), this method was 0.21 eV off on average, or 17% of the gap (101% at worst), and mostly too high, where guessing mid-gap is 24% off. Any that it didn't find in the gap (8) count as at its edge. That missed our pass mark, since it often mistook the change from one guest to another. As it's run here, 30 levels of 3d metals were 0.19 eV from measured ones on average, or 22% of their mean depth, and mostly too high. Any that it didn't find in the gap (1) count as at its edge. The tests of the method as it's run here weren't blind: the calculation, and our rules for which values count, were refined after results on those cases had been seen, though nothing was fitted to them. With earlier builds and no larger supercell, a blind test passed our mark on 28 levels of Ti to Cu, nearly all in tetrahedral semiconductors, whose depths were 0.18 eV from measured ones on average (21% of the mean depth), though both in gaps of over 3.5 eV were 0.8 eV too high. Formation energies were checked only for 8 interstitial 3d metals in Si, and were 0.43 eV (16%) from measured ones on average, and mostly too low.", "formation_energies": "They are VASP's, all lowered by 0.04 eV, which is our DFT code's difference from it on single points at a charge of −1, each with its own elements. That is because VASP's PAW files here are lighter."}, "values": {"host_band_gap_in_HSE06_eV": 2.31, "stable_charges": [1, 0, -1, -2], "transition_levels": [{"charges": "+1/0", "above_valence_band_eV": 0.06, "below_conduction_band_eV": 2.25}, {"charges": "0/-1", "above_valence_band_eV": 1.0, "below_conduction_band_eV": 1.31}, {"charges": "-1/-2", "above_valence_band_eV": 2.11, "below_conduction_band_eV": 0.19}], "formation_energy_with_fermi_level_at_valence_band_top_eV": {"+3": 2.81, "+1": 1.9, "0": 1.96, "-1": 2.96, "-2": 5.07, "-3": 7.9}, "formation_energy_with_fermi_level_in_mid_gap_eV": 1.8, "growth_for_these_energies": {"favours_the_defect": "most", "chemical_potentials_from_elements_at_0_K_eV": {"Ni": -0.66, "Al": -1.19}, "in_equilibrium_with": ["solid NiP₂ from the Materials Project", "solid Ni₅P₄ from the Materials Project", "solid AlP from the Materials Project"]}, "unpaired_electrons": {"+1": null, "0": 3, "-1": 2, "-2": 1}, "capture_of_a_carrier": {"charge_before": 0, "captures": "electron", "zero_phonon_line_eV": 1.31, "relaxation_energy_eV": 0.2, "mean_phonon_energy_meV": 36, "huang_rhys_factor": 5.6, "classical_barrier_to_nonradiative_capture_eV": 1.52, "emission_peak_if_radiative_eV": 1.11, "emission_width_at_300_K_eV": 0.26}}, "bader_charges": {"method": "Bader's partition of r²SCAN's density in our DFT code, on VASP's structures and spins, in units of e. They are usually much smaller than formal charges.", "by_the_cell's_charge": {"+1": {"guest": 0.38, "atom_that_it_replaces": 2.21, "nearest_neighbours": [{"element": "P", "count": 4, "mean_charge": -1.32, "in_the_perfect_crystal": -1.89}]}, "0": {"guest": 0.47, "atom_that_it_replaces": 2.21, "nearest_neighbours": [{"element": "P", "count": 4, "mean_charge": -1.45, "in_the_perfect_crystal": -1.89}]}, "−1": {"guest": 0.46, "atom_that_it_replaces": 2.21, "nearest_neighbours": [{"element": "P", "count": 4, "mean_charge": -1.56, "in_the_perfect_crystal": -1.89}]}, "−2": {"guest": 0.27, "atom_that_it_replaces": 2.21, "nearest_neighbours": [{"element": "P", "count": 4, "mean_charge": -1.61, "in_the_perfect_crystal": -1.89}]}}}, "second_code": {"method": "Our DFT code repeated the stable states in r²SCAN as single points on VASP's structures and spins, with its own PAW files and its own energies of the elements. It then searched each for a lower electronic state, with the spin free and the atoms held. The structures, the band edges, any change in a larger supercell and any hydrogen-like estimate are taken from the first calculation, so those aren't checked.", "levels_above_valence_band": {"(+1/0)": {"VASP_eV": 0.06, "dft_eV": 0.05, "difference_as_percent_of_the_gap": -0.3}, "(0/−1)": {"VASP_eV": 1.0, "dft_eV": 0.98, "difference_as_percent_of_the_gap": -0.5}, "(−1/−2)": {"VASP_eV": 2.11, "dft_eV": 2.12, "difference_as_percent_of_the_gap": 0.5}}, "formation_energy_from_the_elements_in_mid_gap": {"VASP_eV": 2.37, "dft_eV": 2.33, "difference_as_percent": -1.7}, "search_by_charge": {"+1": "It found no state more than 0.05 eV lower.", "0": "It found no state more than 0.05 eV lower.", "−1": "It found no state more than 0.05 eV lower.", "−2": "It found no state more than 0.05 eV lower."}}}, "HSE06": {"method": {"name": "HSE06 supercell at one k-point, with the atoms relaxed from where r²SCAN left them after a search in PBEsol, and also from where the other hybrid did, and corrected for its size", "program": "Our DFT code, after the semilocal runs in VASP 6.6.1, with our own scripts for the search, the relaxations and the size correction", "known_error": "As it's run here, against 45 measured levels of 3d metals on a site (19 in Si or Ge), this method was 0.18 eV off on average, or 16% of the gap (101% at worst), where guessing mid-gap is 24% off. Any that it didn't find in the gap (7) count as at its edge. That missed our pass mark, since it often mistook the change from one guest to another. As it's run here, 30 levels of 3d metals were 0.18 eV from measured ones on average, or 21% of their mean depth. Any that it didn't find in the gap (5) count as at its edge. The tests of the method as it's run here weren't blind: the calculation, and our rules for which values count, were refined after results on those cases had been seen, though nothing was fitted to them."}, "values": {"host_band_gap_eV": 2.31, "stable_charges": [0, -1, -2], "transition_levels": [{"charges": "0/-1", "above_valence_band_eV": 0.6, "below_conduction_band_eV": 1.71}, {"charges": "-1/-2", "above_valence_band_eV": 2.12, "below_conduction_band_eV": 0.18}], "capture_of_a_carrier": {"charge_before": 0, "captures": "electron", "zero_phonon_line_eV": 1.71, "relaxation_energy_eV": 0.21, "mean_phonon_energy_meV": 39, "huang_rhys_factor": 5.4, "classical_barrier_to_nonradiative_capture_eV": 2.63, "emission_peak_if_radiative_eV": 1.49, "emission_width_at_300_K_eV": 0.27}}}, "DD-RSH-CAM": {"method": {"name": "DD-RSH-CAM supercell at one k-point, with the atoms relaxed from where r²SCAN left them after a search in PBEsol, and also from where the other hybrid did, and corrected for its size", "program": "Our DFT code, after the semilocal runs in VASP 6.6.1, with our own scripts for the search, the relaxations and the size correction", "known_error": "As it's run here, against 42 measured levels of 3d metals on a site (19 in Si or Ge), this method was 0.23 eV off on average, or 19% of the gap (89% at worst), where guessing mid-gap is 24% off. Any that it didn't find in the gap (7) count as at its edge. That missed our pass mark, since it often mistook the change from one guest to another. It gave no value for 3 more. As it's run here, 27 levels of 3d metals were 0.44 eV from measured ones on average, or 51% of their mean depth. We count that as a miss. Any that it didn't find in the gap (7) count as at its edge. It gave no value for 3 more, which may be the harder ones. The tests of the method as it's run here weren't blind: the calculation, and our rules for which values count, were refined after results on those cases had been seen, though nothing was fitted to them."}, "values": {"host_band_gap_eV": 2.46, "stable_charges": [0, -1], "transition_levels": [{"charges": "0/-1", "above_valence_band_eV": 0.29, "below_conduction_band_eV": 2.18}]}}}, "formation_energy_from_the_elements_in_mid_gap": {"about": "The guest comes from its element at 0 K, and any atom that it replaces returns to its own, so no compound limits their chemical potentials. The Fermi level is in the middle of HSE06's gap, and each method has its own lowest charge there. The elements have r²SCAN's structures and magnetic orders in each method, but for weak moments and moves worth under 0.05 eV, and any change that r²SCAN found in a larger supercell is added in each. Unless it's noted otherwise, the r²SCAN and rev-vdW-DF2 values are VASP's, shifted by our DFT code's difference from it on single points in r²SCAN. The HSE06 value comes from the same code and supercells as its levels, with no dispersion forces. The rev-vdW-DF2 value comes from single points in VASP on r²SCAN's structures and spins, at each charge within 0.5 eV of the lowest in r²SCAN. HSE06's and rev-vdW-DF2's formation energies haven't been checked against measurements. HSE06's value rests on elemental Ni, and a hybrid is poorly suited to a magnetic metal.", "r²SCAN": {"program": "VASP, shifted towards our DFT code", "charge": -1, "energy_eV": 2.33}, "HSE06": {"program": "our DFT code", "charge": -1, "energy_eV": 1.84, "by_charge_with_fermi_level_at_valence_band_top_eV": {"0": 2.4, "−1": 3.0, "−2": 5.12}}, "rev-vdW-DF2": {"program": "VASP, shifted towards our DFT code", "charge": -1, "energy_eV": 2.43}, "agreement": {"on_the_sign": "they agree", "spread_eV": 0.59, "spread_as_percent_of_the_mean_size": 27}}, "explaining_quantities": {"about": "These are for the first supercell, and the charges that came out stable, except those whose energy is only an estimate. Each functional relaxes from the last one's structure, and stops once it's predicted to gain under 8 meV more (16 in r²SCAN, after its first step), so distances may be a few hundredths of an Å off its own minimum, or still the last one's. One k-point can split bonds that should be equal, by as much as 6% for a soft centre in a narrow gap, and so a splitting of that size doesn't show a real distortion. A guest's move off its site may be false too. Orbitals are Kohn–Sham ones at the supercell's one k-point, which misses the band edges, and count from that functional's own valence-band top with no correction for the cell's charge, so they aren't transition levels. The nearest atoms needn't all be bonded.", "host_band_edges_on_r²SCAN's_structure_with_the_mean_potentials_aligned": {"r²SCAN": {"valence_band_top_eV": 0.0, "conduction_band_bottom_eV": 1.94}, "HSE06": {"valence_band_top_eV": -0.29, "conduction_band_bottom_eV": 2.02}}, "host_static_permittivity_in_r²SCAN_principal_values": [10.0, 10.0, 10.0], "r²SCAN": {"moments_and_shares": "within VASP's atomic spheres", "nearest_atoms_of_the_replaced_atom_Å": {"P": [2.37, 2.37, 2.37, 2.37]}, "by_charge": {"+1": {"is_settled": false, "nearest_atoms_Å": {"P": [2.24, 2.24, 2.24, 2.25]}, "guest_off_its_site_Å": 0.01, "largest_move_of_a_host_atom_Å": 0.15, "the_cell's_moment_μB": 2, "moment_on_the_guest_μB": 0.9, "highest_filled_orbital": {"eV": -0.22, "percent_on_the_guest": 25}, "lowest_empty_orbital": {"eV": 0.03, "percent_on_the_guest": 36}}, "0": {"nearest_atoms_Å": {"P": [2.27, 2.27, 2.27, 2.28]}, "guest_off_its_site_Å": 0.01, "largest_move_of_a_host_atom_Å": 0.1, "the_cell's_moment_μB": 3, "moment_on_the_guest_μB": 1.33, "highest_filled_orbital": {"eV": -0.14, "percent_on_the_guest": 26}, "lowest_empty_orbital": {"eV": 0.69, "percent_on_the_guest": 64}}, "-1": {"nearest_atoms_Å": {"P": [2.26, 2.26, 2.29, 2.29]}, "guest_off_its_site_Å": 0.13, "largest_move_of_a_host_atom_Å": 0.16, "the_cell's_moment_μB": 2, "moment_on_the_guest_μB": 1.2, "highest_filled_orbital": {"eV": 0.47, "percent_on_the_guest": 58}, "lowest_empty_orbital": {"eV": 1.37, "percent_on_the_guest": 74}}, "-2": {"nearest_atoms_Å": {"P": [2.24, 2.25, 2.25, 2.25]}, "guest_off_its_site_Å": 0.01, "largest_move_of_a_host_atom_Å": 0.14, "the_cell's_moment_μB": 1, "moment_on_the_guest_μB": 0.72, "highest_filled_orbital": {"eV": 1.3, "percent_on_the_guest": 75}, "lowest_empty_orbital": {"eV": 1.92, "percent_on_the_guest": 79}}}}, "HSE06": {"moments_and_shares": "Hirshfeld's and Voronoi's, in our DFT code", "nearest_atoms_of_the_replaced_atom_Å": {"P": [2.37, 2.37, 2.37, 2.37]}, "by_charge": {"0": {"nearest_atoms_Å": {"P": [2.29, 2.29, 2.29, 2.3]}, "guest_off_its_site_Å": 0.01, "largest_move_of_a_host_atom_Å": 0.08, "the_cell's_moment_μB": 3, "moment_on_the_guest_μB": 1.59, "highest_filled_orbital": {"eV": -0.32, "percent_on_the_guest": 8}, "lowest_empty_orbital": {"eV": 1.28, "percent_on_the_guest": 45}}, "-1": {"nearest_atoms_Å": {"P": [2.33, 2.32, 2.35, 2.35]}, "guest_off_its_site_Å": 0.13, "largest_move_of_a_host_atom_Å": 0.1, "the_cell's_moment_μB": 2, "moment_on_the_guest_μB": 1.52, "highest_filled_orbital": {"eV": 0.0, "percent_on_the_guest": 19}, "lowest_empty_orbital": {"eV": 2.34, "percent_on_the_guest": 60}}, "-2": {"nearest_atoms_Å": {"P": [2.3, 2.31, 2.31, 2.31]}, "guest_off_its_site_Å": 0.02, "largest_move_of_a_host_atom_Å": 0.08, "the_cell's_moment_μB": 1, "moment_on_the_guest_μB": 0.91, "highest_filled_orbital": {"eV": 0.95, "percent_on_the_guest": 46}, "lowest_empty_orbital": {"eV": 2.9, "percent_on_the_guest": 1}}}}, "DD-RSH-CAM": {"moments_and_shares": "Hirshfeld's and Voronoi's, in our DFT code", "nearest_atoms_of_the_replaced_atom_Å": {"P": [2.37, 2.37, 2.37, 2.37]}, "by_charge": {"0": {"nearest_atoms_Å": {"P": [2.37, 2.37, 2.39, 2.47]}, "guest_off_its_site_Å": 0.05, "largest_move_of_a_host_atom_Å": 0.15, "the_cell's_moment_μB": 3, "moment_on_the_guest_μB": 1.94, "highest_filled_orbital": {"eV": -0.37, "percent_on_the_guest": 6}, "lowest_empty_orbital": {"eV": 0.49, "percent_on_the_guest": 11}}, "-1": {"nearest_atoms_Å": {"P": [2.39, 2.39, 2.4, 2.4]}, "guest_off_its_site_Å": 0.09, "largest_move_of_a_host_atom_Å": 0.09, "the_cell's_moment_μB": 2, "moment_on_the_guest_μB": 1.85, "highest_filled_orbital": {"eV": -0.21, "percent_on_the_guest": 6}, "lowest_empty_orbital": {"eV": 2.99, "percent_on_the_guest": 3}}}}}, "structure": {"host": {"relaxed_in": "r²SCAN", "relaxed_by": "our DFT code", "cell": {"a": 5.473}, "sites": [["Ga", "1a", 0, 0, 0], ["Al", "3c", 0, 0.5, 0.5], ["P", "4e", 0.2502, 0.2502, 0.2502]], "starting_structure": "an ordered model of a disordered alloy, made by putting other elements into a structure from the Materials Project or the Crystallography Open Database and relaxing it with the learned potential PET-OMat"}, "defect_in_r²SCAN": {"supercell_vectors_Å": [[-5.473, -5.473, 5.473], [-5.473, 5.473, 5.473], [-5.473, 0.0, -10.945]], "the_16_nearest_atoms_from_the_guest_by_charge_Å": {"+1, not settled": [["P", 1.31, 1.24, 1.33], ["P", 1.32, -1.24, -1.32], ["P", -1.32, 1.24, -1.32], ["P", -1.33, -1.24, 1.33], ["Al", -2.71, -2.68, -0.03], ["Al", 2.72, -2.68, 0.03], ["Ga", 0.04, -2.69, 2.71], ["Al", 2.72, 2.69, -0.03], ["Ga", -0.03, -2.69, -2.72], ["Al", -2.72, 2.69, 0.03], ["Ga", 0.02, 2.69, -2.73], ["Ga", -0.02, 2.69, 2.73], ["Al", -2.75, -0.03, -2.75], ["Al", 2.75, -0.03, 2.75], ["Al", -2.76, 0.03, 2.76], ["Al", 2.76, 0.02, -2.76]], "0": [["P", 1.31, 1.31, 1.31], ["P", -1.31, 1.32, -1.32], ["P", 1.32, -1.31, -1.32], ["P", -1.32, -1.31, 1.31], ["Al", -2.71, -2.71, -0.01], ["Al", 2.72, -2.71, 0.0], ["Ga", 0.01, -2.72, 2.71], ["Al", -2.71, 2.72, 0.0], ["Al", -2.72, -0.01, -2.72], ["Al", 2.72, -0.01, 2.71], ["Ga", -0.01, 2.72, 2.72], ["Al", -2.71, 0.01, 2.72], ["Ga", 0.0, -2.72, -2.72], ["Al", 2.72, 2.72, -0.01], ["Ga", 0.01, 2.72, -2.73], ["Al", 2.72, 0.01, -2.73]], "-1": [["P", 1.38, -1.18, -1.36], ["P", -1.38, -1.16, 1.37], ["P", -1.3, 1.41, -1.25], ["P", 1.28, 1.41, 1.28], ["Ga", 0.01, -2.57, -2.7], ["Ga", -0.03, -2.57, 2.71], ["Al", 2.72, -2.58, -0.02], ["Al", -2.74, -2.57, 0.05], ["Al", -2.71, 0.15, -2.68], ["Al", 2.69, 0.14, 2.7], ["Ga", -0.03, 2.81, -2.67], ["Al", 2.74, 0.11, -2.74], ["Al", 2.69, 2.82, 0.02], ["Ga", 0.01, 2.81, 2.7], ["Al", -2.76, 0.12, 2.76], ["Al", -2.71, 2.82, 0.01]], "-2": [["P", 1.31, -1.26, -1.31], ["P", -1.33, -1.25, 1.31], ["P", 1.3, 1.26, 1.32], ["P", -1.32, 1.26, -1.31], ["Al", 2.68, 2.67, 0.03], ["Ga", -0.04, 2.66, -2.69], ["Al", 2.69, -2.68, -0.04], ["Ga", 0.03, 2.67, 2.69], ["Al", -2.69, 2.67, -0.03], ["Ga", -0.07, -2.67, 2.7], ["Al", -2.7, -2.67, 0.04], ["Ga", 0.05, -2.68, -2.7], ["Al", 2.7, 0.04, 2.72], ["Al", -2.72, 0.04, -2.72], ["Al", 2.72, -0.05, -2.72], ["Al", -2.74, -0.05, 2.72]]}}}, "notes": {"on all the methods": ["Charges from +3 to −3 were calculated, in a supercell of 48 atoms whose images lie 9.5 Å apart. There, at one mean-value k-point, away from Γ, VASP relaxed 54 defect structures with PBEsol, and then, with r²SCAN, the best at each charge that the defect held. A relaxation stops, often at its first step in the second functional, once it is predicted to gain under 4 meV more in the first or 8 meV in the second (16 after its first step), and that gain is counted. One that runs out of steps may have up to 50 meV left. The size correction (after Kumagai and Oba) uses a static permittivity of 10.0. Of the structures in PBEsol, 20 began from random distortions, at charges of +2, +1, 0, −1 and −2. Where PBEsol left other forms near the best there, the lowest few were relaxed in r²SCAN too. That stage found no clearly lower state that is counted.", "With r²SCAN, VASP also ran the states that are stable or nearly so in a larger supercell, of 96 atoms whose images lie 13.4 Å apart, but at a charge of +1, a carrier that was held in the first cell didn't stay localised there by our test, which can be too strict. So they all keep the first cell's energies, of which that state's is less sure than usual.", "Only the nearest neighbours are listed, so longer bonds may be left out.", "Every value leaves out spin–orbit coupling, which in r²SCAN narrows the host's gap by 0.02 eV (1%).", "The host was relaxed with its symmetry kept. On a coarser k-mesh that both codes took, VASP's gap with the supercell's PAW files differs from our DFT code's in HSE06 by +0.003 eV (+0.1%), and in DD-RSH-CAM by +0.009 eV (+0.4%).", "DD-RSH-CAM's share of exact exchange comes from the electronic permittivity in r²SCAN, and wasn't made self-consistent. Fitted to the screening in the random-phase approximation on r²SCAN's bands, its inverse range is 1.24 Å⁻¹.", "The search can still miss a lower structure. In 91 settled defects of a random sample, twelve further random starting structures at each charge that they held lowered the least energy at some Fermi level by over 0.1 eV in 11, in r²SCAN's first supercell. The median of those falls was 0.4 eV (17% of the gap), and the largest 1.9 eV. Counting unstable charges too, 27 of 424 states fell by over 0.1 eV. This record's values include no such further random structures.", "To scale any error here, 0.1 eV is 4.3% of this crystal's gap in HSE06. The tests and other runs of ours that the methods' notes cite mostly used earlier builds of the programs."], "on r²SCAN": ["Aligned by the mean electrostatic potential, HSE06's valence-band top lies 0.29 eV below r²SCAN's, and its conduction-band bottom 0.08 eV above r²SCAN's, whose gap is 1.94 eV with the supercell's settings. Unless it is said below, a deep level stays put while those edges move, so its depth changes by that edge's shift.", "At a charge of −1, with two unpaired electrons and 77% of the atoms' spin on one Ni, it has 4 P at 2.26 to 2.29 Å, where Al had 4 P at 2.37 Å. At a charge of −2, with one unpaired electron and 85% of the atoms' spin on one Ni, it has 4 P at 2.25 Å, where Al had 4 P at 2.37 Å. At a charge of 0, with three unpaired electrons and 64% of the atoms' spin on one Ni, it has 4 P at 2.27 Å, where Al had 4 P at 2.37 Å. At a charge of +1, with two unpaired electrons and 65% of the atoms' spin on one Ni, it has 4 P at 2.24 Å, where Al had 4 P at 2.37 Å.", "These energies put the crystal 3 meV per atom above its competing phases of other formulas, which is within the functional's error, so it is taken as level with them, which narrows the chemical potentials' range or fixes them.", "At a charge of 0 the defect can capture an electron from the conduction-band bottom, which frees 1.31 eV. The atoms then move, by 1.7 amu^½ Å in mass-weighted distance, and give 0.20 eV to phonons, so the emission peaks at 1.11 eV. Of that relaxation, 0.05 eV is the correction for the cell's size, mostly for the ions' polarisation beyond it. The motion and its forces are only those within the cell. By the forces that set off that motion, the phonons' mean energy is 36 meV, and so the Huang–Rhys factor is 5.6. That makes the band 0.20 eV wide at half its height in the cold, and 0.26 eV at 300 K. The two states' parabolas cross 1.5 eV up, which is the classical barrier to capture without light. Any error in HSE06's gap passes into these energies. Stiff modes rule the phonons' mean energy, so the Huang–Rhys factor is a lower bound. This isn't the light of a transition within Ni's own d or f shells, which wasn't calculated. In our tests of an earlier version of this method in GaN, emission peaks were 0.15 to 0.9 eV too low, or 4 to 26% of its gap.", "Where Ni has a partly filled d or f shell, its levels are less sure, since r²SCAN misplaces such a shell. The spin isn't settled, since with no unpaired electrons the charge of +1 lies only about 0.13 eV higher than with two. That near the conduction-band bottom, and at so high a charge, (−1/−2) may not lie in the gap at all, given the error of the correction for the cell's size.", "At a charge of +3 and +2, where it isn't stable, the last carriers may be the band's own, which only so small a cell holds near the defect. The size correction reaches 1.8 eV, so the energy at a charge of −3 is less sure. The level (+1/0) lies inside r²SCAN's own valence band, and would leave the gap if it moved with that edge to HSE06's. The level (+1/0) lies so near the valence-band top that the charge +1 may not be stable.", "The chemical potentials rest on energies at 0 K in r²SCAN, by our DFT code, of the elements, the host and any competing phases, each relaxed within its symmetry and searched for lower magnetic states in small cells. Those phases were picked from lists of known and predicted crystals by earlier calculations and learned potentials' estimates, so one may have been missed. Unmeasured cells that seem to be only the host with a little of the guest weren't counted."], "on HSE06": ["Our DFT code then relaxed the perfect cell and nine of the defect's structures in HSE06, on the same lattice. The perfect cell's atoms hardly moved. The valence-band top and the gap of 2.31 eV are HSE06's by our DFT code for the crystal's own cell, whose atoms were relaxed likewise, but on a k-mesh and with its symmetry kept. That hardly changed the gap.", "At each structure's end our DFT code searched for a lower electronic state, with the net spin free. The atoms were held in that search, so it can miss a state that is lower only once they have moved. For the states that count it found none more than 0.03 eV lower.", "At a charge of 0 the defect was also relaxed from the structure and spin that it has in DD-RSH-CAM, which gave no clearly lower state that it holds tightly.", "As the Fermi level rises through the gap, the defect's charge goes from 0 to −1, then −2. (0/−1) lies 0.60 eV above the valence-band top and 1.71 eV below the conduction-band bottom. (−1/−2) lies 2.12 eV above the valence-band top and 0.18 eV below the conduction-band bottom. No positive state was found to be stable in the gap (though the crossing (+1/0) lies only 0.25 eV inside the valence band).", "Counting from the valence-band top, the study from r²SCAN's energies, in the same gap, has (+1/0) at 0.06 eV; (0/−1) at 1.00 eV; (−1/−2) at 2.11 eV.", "At a charge of −1, with two unpaired electrons and 76% of the atoms' spin on one Ni, it has 4 P at 2.34 Å, where Al had 4 P at 2.37 Å. At a charge of 0, with three unpaired electrons and 53% of the atoms' spin on one Ni, it has 4 P at 2.29 Å, where Al had 4 P at 2.37 Å. At a charge of −2, with one unpaired electron and 89% of the atoms' spin on one Ni, it has 4 P at 2.31 Å, where Al had 4 P at 2.37 Å.", "The defect's own relaxation in HSE06 gained 0.01 eV at +3, 0.01 eV at +2, 0.02 eV at +1, 0.01 eV at 0, 0.06 eV at −1, 0.06 eV at −2 and 0.00 eV at −3.", "At a charge of 0 the defect can capture an electron from the conduction-band bottom, which frees 1.71 eV. The atoms then move, by 1.6 amu^½ Å in mass-weighted distance, and give 0.21 eV to phonons, so the emission peaks at 1.49 eV. Of that relaxation, 0.05 eV is the correction for the cell's size, mostly for the ions' polarisation beyond it. The motion and its forces are only those within the cell. By the forces that set off that motion, the phonons' mean energy is 39 meV, and so the Huang–Rhys factor is 5.4. That makes the band 0.21 eV wide at half its height in the cold, and 0.27 eV at 300 K. The two states' parabolas cross 2.6 eV up, which is the classical barrier to capture without light. Any error in HSE06's gap passes into these energies. Stiff modes rule the phonons' mean energy, so the Huang–Rhys factor is a lower bound. This isn't the light of a transition within Ni's own d or f shells, which wasn't calculated. This hybrid's light, as it's calculated here, wasn't checked against measurement.", "Where Ni has a partly filled d or f shell, its levels are less sure, since its starting structures and spins come from semilocal functionals, and a hybrid too can misplace such a shell. That near the conduction-band bottom, and at so high a charge, (−1/−2) may not lie in the gap at all, given the error of the correction for the cell's size."], "on DD-RSH-CAM": ["Our DFT code then relaxed the perfect cell and ten of the defect's structures in DD-RSH-CAM, on the same lattice. The perfect cell's atoms moved by up to 0.01 Å, which gained 0.01 eV, and the defect's structures were given the same moves beforehand. The valence-band top and the gap of 2.46 eV are DD-RSH-CAM's by our DFT code for the crystal's own cell, whose atoms were relaxed likewise, but on a k-mesh and with its symmetry kept. That widened the gap by 0.01 eV. DD-RSH-CAM's share of exact exchange falls from 100% at short range to 13% at long range, which is the inverse of the crystal's electronic permittivity, and is half way between at 0.4 Å.", "At each structure's end our DFT code searched for a lower electronic state, with the net spin free. The atoms were held in that search, so it can miss a state that is lower only once they have moved. At a charge of +3 it found a state 1.18 eV lower, with a net moment of 0.0 μB, which isn't counted, since a carrier is in a band or a wide orbital there, which gains too much by exchange with itself in so small a cell. At a charge of −3 that search didn't finish.", "At a charge of +1 the defect was also relaxed from the structure and spin that it has in HSE06, which gave no clearly lower state that it holds tightly. At a charge of 0 the defect was also relaxed from the structure and spin that it has in HSE06, which gave no clearly lower state that it holds tightly.", "No positive state was found to be stable in the gap (though the crossing (+1/0) lies only 0.17 eV inside the valence band).", "Counting from the valence-band top, the study from r²SCAN's energies, in HSE06's gap of 2.3 eV, has (+1/0) at 0.06 eV; (0/−1) at 1.00 eV; (−1/−2) at 2.11 eV. That puts (+1/0) 2.25 eV, (0/−1) 1.31 eV and (−1/−2) 0.19 eV below HSE06's conduction-band bottom.", "At a charge of −1, with two unpaired electrons and 92% of the atoms' spin on one Ni, it has 4 P at 2.39 Å, where Al had 4 P at 2.37 Å. At a charge of 0, with three unpaired electrons and 65% of the atoms' spin on one Ni, it has 4 P at 2.37 to 2.47 Å, where Al had 4 P at 2.37 Å.", "The defect's own relaxation in DD-RSH-CAM gained 0.01 eV at +3, 0.70 eV at +2, 0.56 eV at +1, 0.35 eV at 0, 0.31 eV at −1, 0.21 eV at −2 and 0.01 eV at −3.", "Of that relaxation, 0.05 eV is the correction for the cell's size, mostly for the ions' polarisation beyond it. The motion and its forces are only those within the cell. By the forces that set off that motion, the phonons' mean energy is 40 meV, and so the Huang–Rhys factor is 4.2. That makes the band 0.19 eV wide at half its height in the cold, and 0.24 eV at 300 K. The two states' parabolas cross 5.9 eV up, which is the classical barrier to capture without light. Any error in DD-RSH-CAM's gap passes into these energies. Stiff modes rule the phonons' mean energy, so the Huang–Rhys factor is a lower bound. This isn't the light of a transition within Ni's own d or f shells, which wasn't calculated. This hybrid's light, as it's calculated here, wasn't checked against measurement.", "Where Ni has a partly filled d or f shell, its levels are less sure, since its starting structures and spins come from semilocal functionals, and a hybrid too can misplace such a shell.", "The search can miss holes that are trapped on separate anions, and the hybrid was given a further start for them only where its notes say so, on one choice of atoms. So a state with several holes may lie lower than any here, by some tenths of an eV or more, which would move or add levels on the valence band's side."]}, "run_times": ["HSE06 single point, with a search for lower states, in our DFT code, 2 runs (48 atoms): 78 to 638 s each on 8 vCPUs (AMD EPYC).", "HSE06 relaxation, with a search for lower states, in our DFT code, 11 runs (48 atoms): 37 to 816 s each on 8 vCPUs (AMD EPYC, Intel Xeon).", "HSE06 band edges of the host in our DFT code, 2 runs (8 atoms): 6 to 11 s each on 16 vCPUs (AMD EPYC, Intel Xeon).", "HSE06 relaxation of the host's own cell in our DFT code (8 atoms): 13 s on 8 vCPUs (AMD EPYC).", "DD-RSH-CAM single point, with a search for lower states, in our DFT code, 2 runs (48 atoms): 105 to 614 s each on 8 vCPUs (AMD EPYC, Intel Xeon).", "DD-RSH-CAM relaxation, with a search for lower states, in our DFT code, 12 runs (48 atoms): 64 to 3,615 s each on 8 vCPUs (AMD EPYC, Intel Xeon).", "DD-RSH-CAM band edges of the host in our DFT code, 2 runs (8 atoms): 10 to 30 s each on 16 vCPUs (AMD EPYC, Intel Xeon).", "DD-RSH-CAM relaxation of the host's own cell in our DFT code (8 atoms): 17 s on 8 vCPUs (AMD EPYC).", "HSE06 single point of a reference in our DFT code, 2 runs (1 atoms): 7 to 94 s each on 8 vCPUs (AMD EPYC).", "r²SCAN single point, with a search for lower states, in our DFT code, 5 runs (48 atoms): 27 to 76 s each on 8 vCPUs (AMD EPYC, Intel Xeon).", "r²SCAN single point of a reference in our DFT code, 2 runs (1 atoms): 4 s each on 8 vCPUs (AMD EPYC)."]}